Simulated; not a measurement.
{"formula": "La3Ni3Sn", "space_group": "P6_3/m", "property": "Bader charges", "method": {"name": "r²SCAN, with Bader's analysis of the density", "program": "our DFT code", "known_error": "In our tests on over 100 crystals, our DFT code's and VASP's mean charges of an element differed by 0.01 e in the median, and by about 0.3 e at most, in perchlorates, where our DFT code's match a calculation with all the electrons."}, "notes": ["A Bader charge is not an oxidation state: in a salt it's usually smaller, and in an alloy it also counts how the atoms share the space.", "Our own script averages the atoms' charges, and gives any maximum of the density on a bond between two like atoms of a non-metal or metalloid to those atoms.", "Electrons between the atoms, as in an electride, count as an atom's unless the density has a maximum there.", "The values leave out spin–orbit coupling."], "values": {"mean_charges_e": {"La": 1.23, "Ni": -0.67, "Sn": -1.69}, "mean_basin_volumes_Å3": {"La": 26.2, "Ni": 15.9, "Sn": 45.5}}, "structure": {"cell": {"a": 9.812, "c": 4.119}, "sites": [["La", "6h", 0.3684, 0.0577, 0.25], ["Ni", "6h", 0.0171, 0.8662, 0.25], ["Sn", "2c", "1/3", "2/3", 0.25]], "relaxed_in": "r²SCAN", "starting_structure": "a calculated one from the Alexandria database"}, "ground_state": {"method": "r²SCAN", "program": "our DFT code", "energy_above_hull_meV_per_atom": 34, "magnetic_order": "none"}, "run_times": {"this_property": ["Our DFT code, r²SCAN single point with Bader charges (14 atoms, 300 k-points): 17 s on 16 vCPUs (AMD EPYC)."]}}